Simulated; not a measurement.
{"formula": "Mg2TaN3", "space_group": "C2/m", "property": "point defect", "of": {"defect": "N vacancy", "site": ["N", "8j", 0.2479, 0.1743, 0.2672]}, "method": {"name": "DD-RSH-CAM supercell at one k-point, with the atoms held where r²SCAN left them after a search in PBEsol, and corrected for its size", "program": "VASP 6.6.1, with our DFT code for the band gap and the permittivities, and pydefect 0.10.1 for the correction", "known_error": "Seven anion vacancies' levels were 0.2 eV from measured ones on average."}, "notes": ["A shallow level's depth isn't the hybrid's own, since the model takes its mass and permittivity from the study in r²SCAN.", "The remaining notes are on the crystal's structure and ground state.", "The gap in r²SCAN is typically 20 to 30% too narrow, by our tests."], "caution": "Some of these results are doubtful; see the notes after them.", "structure": {"cell": {"a": 5.35, "b": 9.251, "c": 5.351, "beta": 109.64}, "sites": [["Mg", "2a", 0, 0, 0], ["Mg", "2d", 0, 0.5, 0.5], ["Mg", "4g", 0, 0.3372, 0], ["Ta", "4h", 0, 0.168, 0.5], ["N", "4i", 0.2308, 0, 0.7377], ["N", "8j", 0.2479, 0.1743, 0.2672]], "relaxed_in": "r²SCAN", "starting_structure": "a guess, made by putting other elements into another crystal's structure, and relaxing or resizing it with learned potentials"}, "values": {"host_band_gap_eV": 2.39, "stable_charges": [3, 2, 1, 0], "further_charges_may_be_stable": true, "transition_levels": [{"charges": "+3/+2", "above_valence_band_eV": 1.34, "below_conduction_band_eV": 1.06}, {"charges": "+2/+1", "above_valence_band_eV": 1.81, "below_conduction_band_eV": 0.59}, {"charges": "+1/0", "above_valence_band_eV": 2.39, "below_conduction_band_eV": 0.0, "kind": "shallow donor"}]}, "ground_state": {"method": "r²SCAN", "program": "our DFT code", "energy_above_hull_meV_per_atom": 0, "magnetic_order": "none"}, "notes_on_the_results": {"notes": ["Charges from +3 to +1 were calculated, in a supercell of 96 atoms whose images lie 10.7 Å apart. There, at one mean-value k-point, away from Γ, VASP relaxed six defect structures with PBEsol, and then, with r²SCAN, the best at each charge that the defect held. A relaxation stops, often at its first step in the second functional, once it is predicted to gain under 4 meV more in the first or 8 meV in the second, and that gain is counted. One that runs out of steps may have up to 50 meV left. The size correction (after Kumagai and Oba) uses a static permittivity of 22 to 81 by axis. Of two sites it is on the one that is lowest at a charge of +3, by 0.37 eV in PBEsol. Its other charges were started only there, and on another site its levels may differ.", "VASP then ran DD-RSH-CAM on three of the defect's structures and on the perfect cell, with the atoms held. Those are the states that were stable in r²SCAN or might become so, and the hybrid hasn't tested any other charge. The valence-band top is the perfect cell's highest level, moved by r²SCAN's step from its k-point to the true top, and the gap of 2.4 eV is DD-RSH-CAM's by our DFT code. These values leave out spin–orbit coupling, which narrows the ground state's gap by 0.03 eV. DD-RSH-CAM's share of exact exchange falls from 100% at short range to 14% at long range, which is the inverse of the crystal's electronic permittivity, and is half way between at 0.3 Å. Where a band edge is made of d levels whose shell isn't full, DD-RSH-CAM's gap can be far too wide: by 1 to 3 eV in the monoxides from MnO to NiO (Liu et al., 2020, J. Phys.: Condens. Matter 32, 015502). In our tests it is 0.7 eV too wide in TiO₂, whose shell is empty, and in LiCoO₂, whose cobalt has no moment, it is 6.5 eV where HSE06 gives 4.2.", "As the Fermi level rises through the gap, the defect's charge goes from +3 to +2, then +1, then 0. (+3/+2) lies 1.34 eV above the valence-band top and 1.06 eV below the conduction-band bottom. (+2/+1) lies 1.81 eV above the valence-band top and 0.59 eV below the conduction-band bottom. (+1/0) is shallow: no supercell had that charge, and a hydrogen-like model with a calculated band mass of 0.42 free-electron masses binds it by under 0.01 eV. No negative state was found to be stable in the gap.", "Counting from the valence-band top, the study from r²SCAN's energies, in HSE06's gap of 2.1 eV, has (+3/+2) at 1.14 eV; (+2/+1) at 1.71 eV; (+1/0) shallow, under 0.01 eV from the conduction-band bottom by a hydrogen-like model. That puts (+3/+2) 0.99 eV and (+2/+1) 0.42 eV below HSE06's conduction-band bottom.", "At a charge of +3, its 2 nearest Ta (at first 2.10 Å away) move about 0.25 Å outwards, and its 4 nearest Mg (at first 2.19 to 2.27 Å away) move about 0.2 Å outwards. At a charge of +2, with one unpaired electron and 48% of the atoms' spin on two Ta and five N, its 2 nearest Ta (at first 2.10 Å away) move about 0.2 Å outwards, and its 4 nearest Mg (at first 2.19 to 2.27 Å away) move about 0.1 Å outwards. At a charge of +1, its 2 nearest Ta (at first 2.10 Å away) move about 0.15 Å outwards, and its 4 nearest Mg (at first 2.19 to 2.27 Å away) move about 0.05 Å outwards.", "No run was made at a charge of 0, so a deeper state there isn't ruled out. No run was made at a negative charge, since the search stops where PBEsol shows no level of the defect's own for more electrons, so such a state isn't ruled out. No search was made for a distortion that traps its electron on the host's atoms, and one so light is taken to stay free."]}, "run_times": {"this_property": ["Our DFT code, r²SCAN DFPT permittivity and Born charges with their ground state (12 atoms, 5×5×5 k-mesh, further k-points of its own for the field's response): 19 s on 16 vCPUs (AMD EPYC).", "Our DFT code, RPA@r²SCAN dielectric matrix at one q-point with its ground state (12 atoms, 5 k-points, 1,119 empty bands, 150 eV screening cutoff): 12 s on 16 vCPUs (AMD EPYC).", "Our DFT code, DD-RSH-CAM single point (12 atoms, 84 k-points): 44 s on 16 vCPUs (AMD EPYC).", "Our DFT code, DD-RSH-CAM's screened stand-in single point with band energies (12 atoms, 84 k-points, bands at 2 k-points): 35 s on 16 vCPUs (AMD EPYC).", "Our DFT code, r²SCAN single point (12 atoms, 84 k-points): 6 s on 4 vCPUs (AMD EPYC).", "Our DFT code, HSE06 single point with band energies (12 atoms, 84 k-points, bands at 2 k-points): 51 s on 16 vCPUs (AMD EPYC).", "Our DFT code, r²SCAN single point with band energies (12 atoms, 180 k-points, bands at 4 k-points): 6 s on 4 vCPUs (AMD EPYC).", "Our DFT code, r²SCAN DFPT Γ-point phonons, permittivity and Born charges with their ground state (12 atoms, 5×5×5 k-mesh, further k-points of its own for the field's response): 26 s on 16 vCPUs (AMD EPYC).", "pydefect, finite-size charge corrections, 12 runs: 2 to 3 s each on 4 vCPUs (AMD EPYC), summing to 30 s.", "Its runs, timed or not, include those on the perfect crystal, and the semilocal search for the defect's structures."]}}